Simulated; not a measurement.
{"formula": "InGa2N3", "space_group": "Cmc2_1", "property": "point defect", "of": {"defect": "Sn on In's site"}, "method": {"name": "HSE06 supercell at one k-point, with the atoms held where r²SCAN left them after a search in PBEsol, and corrected for its size", "program": "VASP 6.6.1, with our DFT code for the band gap and the permittivities, and pydefect 0.10.1 for the correction", "known_error": "Twenty donors' levels were 0.13 eV from measured ones on average, but the eight deeper than 0.1 eV were 0.3 off and the worst 1.2."}, "notes": ["Charges from +1 to −1 were calculated, in a supercell of 72 atoms whose images lie 9.9 Å apart. There, at one mean-value k-point, away from Γ, VASP relaxed eleven defect structures with PBEsol, and then, with r²SCAN, the best at each charge that the defect held. A relaxation stops, often at its first step in the second functional, once it is predicted to gain under 4 meV more in the first or 8 meV in the second, and that gain is counted. One that runs out of steps may have up to 50 meV left. The size correction (after Kumagai and Oba) uses a static permittivity of 10.6 to 12.0 by axis.", "Only the nearest neighbours are listed, so longer bonds may be left out.", "A shallow level's depth isn't the hybrid's own, since the model takes its mass and permittivity from the study in r²SCAN.", "The remaining notes are on the crystal's structure and ground state.", "The gap in r²SCAN is typically 20 to 30% too narrow, by our tests."], "caution": "Some of these results are doubtful; see the notes after them.", "structure": {"cell": {"a": 9.919, "b": 5.72, "c": 5.335}, "sites": [["In", "4a", 0, 0.1751, 0], ["Ga", "8b", 0.1705, 0.3366, 0.4968], ["N", "4a", 0, 0.1926, 0.5935], ["N", "8b", 0.1804, 0.3467, 0.1304]], "relaxed_in": "r²SCAN", "starting_structure": "a calculated one from the Materials Project"}, "values": {"host_band_gap_eV": 2.16, "stable_charges": [1, 0], "transition_levels": [{"charges": "+1/0", "above_valence_band_eV": 2.15, "below_conduction_band_eV": 0.02, "kind": "shallow donor"}]}, "ground_state": {"method": "r²SCAN", "program": "our DFT code", "energy_above_hull_meV_per_atom": 12, "magnetic_order": "none"}, "notes_on_the_results": {"notes": ["VASP then ran HSE06 on two of the defect's structures and on the perfect cell, with the atoms held. Those are the states that were stable in r²SCAN or might become so, and the hybrid hasn't tested any other charge. The valence-band top is the perfect cell's highest level, moved by r²SCAN's step from its k-point to the true top, and the gap of 2.2 eV is HSE06's by our DFT code.", "As the Fermi level rises through the gap, the defect's charge goes from +1 to 0. (+1/0) is shallow: no deeper state of its electron was found, and a hydrogen-like model with a calculated band mass of 0.15 free-electron masses binds it by roughly 0.016 eV. No negative state was found to be stable in the gap.", "Counting from the valence-band top, the study from r²SCAN's energies, in the same gap, has (+1/0) shallow, about 0.016 eV from the conduction-band bottom by a hydrogen-like model.", "At a charge of +1, it has 4 N at 2.09 Å, where In had 4 N at 2.16 Å.", "In HSE06 some of the charge is in a band at a charge of 0, so that state is left out.", "At a charge of −1 the extra electrons spread widely from each of the search's usual starting structures that settled in PBEsol, whose conduction band lies too low. So four distorted starting structures were relaxed again at a k-point where that band lies 0.89 eV higher. The lowest structure that kept those electrons localised was relaxed in r²SCAN at the usual k-point, and kept them there too.", "These further numbers aren't settled. A state at a charge of 0 isn't counted, since some of the charge is in a band. If it is counted, then by HSE06's own states, at +1 and 0, (+1/0) lies 0.76 eV inside the conduction band. The energy of so spread an electron depends on the cell. At its one k-point, the perfect crystal's lowest empty level lies 1.16 eV above the conduction-band bottom, and the electron gains up to 0.14 eV by exchange with itself."]}, "run_times": {"this_property": ["Our DFT code, r²SCAN single point (12 atoms, 72 k-points): 5 s on 4 vCPUs (Intel Xeon 6975P-C).", "Our DFT code, HSE06 single point (12 atoms, 90 k-points): 46 s on 16 vCPUs (AMD EPYC).", "Our DFT code, r²SCAN single point with band energies (12 atoms, 150 k-points, bands at 4 k-points): 10 s on 4 vCPUs (AMD EPYC 9R45).", "Our DFT code, r²SCAN DFPT Γ-point phonons, permittivity and Born charges with their ground state (12 atoms, 144 k-points, 576-point k-mesh for the density and further k-points of its own for the field's response): 6.2 min on 4 vCPUs (AMD EPYC).", "pydefect, finite-size charge corrections, 12 runs: 2 to 4 s each on 4 vCPUs (AMD EPYC), summing to 37 s.", "Its runs, timed or not, include those on the perfect crystal, and the semilocal search for the defect's structures."]}}